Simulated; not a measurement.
{"material": "Pd(111) on MgWO₄(010) (wolframite structure)", "family": "metal films on oxides and halides", "design": {"metal": "Pd(111)", "substrate": "MgWO4(010)"}, "interface": "Pd(111) on MgWO₄(010) (wolframite structure)", "metal_structure": "fcc", "model": "A clean film on a clean face, at 0 K. It is strained to a common cell with at least six of its atoms to a layer, and never to a smaller one or a multiple of that, even where the two lattices match, so it usually meets the face at many different sites. The work of adhesion is the work to part them, or twice the metal's surface energy if that is less. The contact angle follows from it by the Young–Dupré equation.", "method": "r²SCAN+rVV10 with PAW at 450 eV, in the DFT code. The learned potential PET-MAD searched for the face's reconstruction and the film's placing, and DFT relaxed the lowest that it found, with the ceramic's lower half held and the film's outer layers rigid. There is no dipole correction. Each material's crystal and surface energy, and an insulator's band edges, were calculated once beforehand, and aren't among this design's timed runs.", "check_against_measurements": {"summary": "The work of adhesion was compared with published wetting, mostly read at second hand (Harding 1970, Ogino 1973, Li 1992, Gladkikh 2015, and others). Nearly all is of liquid drops, whose works were divided by 0.78, the median ratio of the liquids' measured tensions to the calculated surface energies. On 46 pairs, changes were 0.73 J/m² off, against 0.84 for predicting none, but changes of substrate alone were no better than predicting none, and Fe, Co and Ni on silica came out about 1 J/m² too low. So the least change is supported only for a change of metal. A single contact angle, fitted to all pairs, does better, at 0.60. Pairs that reacted in the laboratory were left out, though some are allowed here, such as Ti on MgO. The angle was not scored, and the height and the barrier are unchecked. Three pairs that were found later, on Y₂O₃ and BaTiO₃, were missed by 0.4 to 0.6 J/m², and leave those figures nearly as they are. Only 16 of the listed crystals were compared, so the rest are unchecked, as are films of Sb, Bi and compounds.", "properties": {"work of adhesion": {"bar": "missed, with an error in a change of 0.73 J/m² where at most 0.45 was allowed, and 73% of signs right where 80% were needed", "least_change_taken_as_resolved": "0.8 J/m²"}}, "failed": {"a work of adhesion's change between two substrates": "an error in a change of 0.68 J/m², against a bar of 0.45 and 0.60 for predicting no change"}}, "warnings": ["There is no Hubbard U, and no spin unless the metal is a magnet, so electrons that pass to the oxide's cations are poorly described."], "work_of_adhesion_J_per_m2": 0.86, "work_to_part_J_per_m2": 0.86, "work_to_part_before_sides_relax_J_per_m2": 0.94, "work_to_part_by_PET_MAD_J_per_m2": 0.55, "given_back_as_sides_relax_J_per_m2": {"film": 0.02, "ceramic": 0.06}, "contact_angle_degrees": 123, "metal_surface_energy_J_per_m2": 1.89, "ceramic_surface_energy_mean_of_both_faces_J_per_m2": 0.84, "first_layer_above_highest_ceramic_atom_angstrom": 2.19, "first_layer_to_nearest_ceramic_atom": {"Pd–O": {"least_angstrom": 2.2, "mean_angstrom": 2.59, "film_atoms": 10, "film_atoms_near_the_least": 6, "near_means_within_angstrom": 0.35}, "Pd–Mg": {"least_angstrom": 2.88, "mean_angstrom": 3.15, "film_atoms": 10, "film_atoms_near_the_least": 6, "near_means_within_angstrom": 0.35}, "Pd–W": {"least_angstrom": 3.52, "mean_angstrom": 3.78, "film_atoms": 10, "film_atoms_near_the_least": 6, "near_means_within_angstrom": 0.35}}, "in_the_top_angstrom_of_a_cell_of_the_bare_face": "2 O and 1 Mg", "area_angstrom2": 68.8, "film_principal_strains": [0.0316, 0.0166], "angle_as_laid_between_film_shortest_in_plane_bond_and_face_shortest_repeat_degrees": 0.0, "k_mesh": [5, 2, 1], "electron_barrier_with_HSE06_edges_eV": 1.35, "ceramic_HSE06_gap_on_its_mesh_eV": 4.88, "barrier_range_over_the_middle_atoms_eV": 0.13, "barrier_definition": "The bulk's HSE06 conduction edge, lined up on the electrostatic potential at the slab's middle atoms, less the slab's r²SCAN+rVV10 Fermi level. The range is the span of those atoms' line-ups. That span is between single sites of a thin, relaxed slab, and isn't the mean's error. In 173 test designs the innermost atoms alone moved the mean by at most about 0.25 eV.", "bulk_HSE06_and_r2SCAN_edges_seconds_on_16_CPUs": 31, "crystals": ["MgWO₄ is indexed in P2/c, with a = 4.668 Å, b = 5.663 Å, c = 4.911 Å, β = 90.5°, as DFT relaxed it. It started from the Crystallography Open Database's entry 9013903, which PET-MAD relaxed first."], "structure_relaxed_by_PET_MAD": {"cell_angstrom": [[-4.911, 0.0, 0.0], [0.115, -14.005, 0.0], [0.0, 0.0, 29.87]], "elements": ["O", "O", "O", "O", "O", "O", "Mg", "Mg", "Mg", "W", "W", "W", "O", "O", "O", "O", "O", "O", "O", "O", "O", "O", "O", "O", "W", "W", "W", "Mg", "Mg", "Mg", "O", "O", "O", "O", "O", "O", "O", "O", "O", "O", "O", "O", "Mg", "Mg", "Mg", "W", "W", "W", "O", "O", "O", "O", "O", "O", "O", "O", "O", "O", "O", "O", "W", "W", "W", "Mg", "Mg", "Mg", "O", "O", "O", "O", "O", "O", "Pd", "Pd", "Pd", "Pd", "Pd", "Pd", "Pd", "Pd", "Pd", "Pd", "Pd", "Pd", "Pd", "Pd", "Pd", "Pd", "Pd", "Pd", "Pd", "Pd", "Pd", "Pd", "Pd", "Pd", "Pd", "Pd", "Pd", "Pd", "Pd", "Pd", "Pd", "Pd", "Pd", "Pd", "Pd", "Pd", "Pd", "Pd", "Pd", "Pd"], "positions_angstrom": [[-2.027, -8.118, 5.506], [-2.065, -3.45, 5.506], [-1.988, -12.786, 5.506], [-0.29, -5.864, 5.5], [-0.328, -1.196, 5.5], [-0.251, -10.532, 5.5], [-3.593, -9.325, 6.029], [-3.632, -4.656, 6.029], [-3.555, -13.993, 6.029], [-1.159, -6.986, 6.571], [-1.197, -2.318, 6.571], [-1.121, -11.654, 6.571], [-4.56, -8.025, 7.076], [-4.599, -3.357, 7.076], [-4.522, -12.694, 7.076], [-2.674, -5.964, 7.076], [-2.712, -1.295, 7.076], [-2.636, -10.632, 7.076], [-0.244, -5.981, 8.261], [-0.282, -1.312, 8.261], [-0.205, -10.649, 8.261], [-2.093, -8.019, 8.265], [-2.131, -3.351, 8.265], [-2.054, -12.688, 8.265], [-3.622, -7.005, 8.715], [-3.661, -2.337, 8.715], [-3.584, -11.674, 8.715], [-1.151, -9.337, 9.537], [-1.189, -4.668, 9.537], [-1.228, 0.0, 9.537], [-2.893, -5.802, 9.818], [-2.931, -1.134, 9.818], [-2.855, -10.47, 9.818], [-4.358, -8.203, 9.818], [-4.396, -3.535, 9.818], [-4.32, -12.871, 9.818], [-1.901, -8.204, 11.208], [-1.941, -3.534, 11.209], [-1.873, -12.864, 11.201], [-0.43, -5.809, 11.2], [-0.479, -1.13, 11.214], [-0.402, -10.47, 11.212], [-3.606, -9.339, 11.455], [-3.644, -4.668, 11.459], [-3.684, -0.004, 11.461], [-1.159, -7.007, 12.301], [-1.21, -2.336, 12.308], [-1.142, -11.671, 12.304], [-4.532, -8.022, 12.759], [-4.578, -3.345, 12.76], [-4.515, -12.686, 12.759], [-2.695, -5.983, 12.757], [-2.751, -1.318, 12.767], [-2.679, -10.649, 12.764], [-0.225, -5.963, 13.942], [-0.286, -1.311, 13.978], [-0.207, -10.628, 13.972], [-2.09, -8.042, 13.967], [-2.13, -3.356, 13.969], [-2.069, -12.704, 13.947], [-3.61, -6.992, 14.394], [-3.663, -2.33, 14.42], [-3.595, -11.666, 14.399], [-1.146, -9.331, 15.132], [-1.179, -4.669, 15.071], [-1.233, 0.01, 15.079], [-2.75, -5.873, 15.518], [-2.843, -1.178, 15.533], [-2.735, -10.576, 15.543], [-4.472, -8.086, 15.532], [-4.474, -3.503, 15.514], [-4.442, -12.805, 15.513], [-4.902, -1.652, 17.783], [-2.439, -0.295, 17.688], [-4.83, -4.432, 17.702], [-2.384, -3.072, 17.774], [-4.844, -7.307, 17.699], [-2.383, -5.863, 17.69], [-4.819, -10.073, 17.774], [-2.361, -8.668, 17.766], [-4.776, -12.869, 17.689], [-2.325, -11.446, 17.683], [-1.607, -1.65, 19.962], [-4.074, -0.243, 19.944], [-1.57, -4.476, 19.924], [-4.042, -3.06, 19.971], [-1.552, -7.247, 19.924], [-4.031, -5.86, 19.91], [-1.533, -10.066, 19.957], [-4.004, -8.656, 19.97], [-1.514, -12.86, 19.866], [-3.97, -11.472, 19.947], [-3.228, -1.646, 22.123], [-0.785, -0.246, 22.123], [-3.206, -4.448, 22.123], [-0.762, -3.047, 22.123], [-3.183, -7.248, 22.123], [-0.739, -5.848, 22.123], [-3.16, -10.049, 22.123], [-0.716, -8.649, 22.123], [-3.137, -12.85, 22.123], [-0.693, -11.45, 22.123], [-4.865, -1.646, 24.37], [-2.422, -0.246, 24.37], [-4.842, -4.448, 24.37], [-2.399, -3.047, 24.37], [-4.82, -7.248, 24.37], [-2.376, -5.848, 24.37], [-4.797, -10.049, 24.37], [-2.353, -8.649, 24.37], [-4.774, -12.85, 24.37], [-2.33, -11.45, 24.37]]}, "structure_relaxed_by_DFT": {"cell_angstrom": [[-4.911, 0.0, 0.0], [0.115, -14.005, 0.0], [0.0, 0.0, 29.87]], "elements": ["O", "O", "O", "O", "O", "O", "Mg", "Mg", "Mg", "W", "W", "W", "O", "O", "O", "O", "O", "O", "O", "O", "O", "O", "O", "O", "W", "W", "W", "Mg", "Mg", "Mg", "O", "O", "O", "O", "O", "O", "O", "O", "O", "O", "O", "O", "Mg", "Mg", "Mg", "W", "W", "W", "O", "O", "O", "O", "O", "O", "O", "O", "O", "O", "O", "O", "W", "W", "W", "Mg", "Mg", "Mg", "O", "O", "O", "O", "O", "O", "Pd", "Pd", "Pd", "Pd", "Pd", "Pd", "Pd", "Pd", "Pd", "Pd", "Pd", "Pd", "Pd", "Pd", "Pd", "Pd", "Pd", "Pd", "Pd", "Pd", "Pd", "Pd", "Pd", "Pd", "Pd", "Pd", "Pd", "Pd", "Pd", "Pd", "Pd", "Pd", "Pd", "Pd", "Pd", "Pd", "Pd", "Pd", "Pd", "Pd"], "positions_angstrom": [[-2.027, -8.118, 5.506], [-2.065, -3.45, 5.506], [-1.988, -12.786, 5.506], [-0.29, -5.864, 5.5], [-0.328, -1.196, 5.5], [-0.251, -10.532, 5.5], [-3.593, -9.325, 6.029], [-3.632, -4.656, 6.029], [-3.555, -13.993, 6.029], [-1.159, -6.986, 6.571], [-1.197, -2.318, 6.571], [-1.121, -11.654, 6.571], [-4.56, -8.025, 7.076], [-4.599, -3.357, 7.076], [-4.522, -12.694, 7.076], [-2.674, -5.964, 7.076], [-2.712, -1.295, 7.076], [-2.636, -10.632, 7.076], [-0.244, -5.981, 8.261], [-0.282, -1.312, 8.261], [-0.205, -10.649, 8.261], [-2.093, -8.019, 8.265], [-2.131, -3.351, 8.265], [-2.054, -12.688, 8.265], [-3.622, -7.005, 8.715], [-3.661, -2.337, 8.715], [-3.584, -11.674, 8.715], [-1.151, -9.337, 9.537], [-1.189, -4.668, 9.537], [-1.228, 0.0, 9.537], [-2.893, -5.802, 9.818], [-2.931, -1.134, 9.818], [-2.855, -10.47, 9.818], [-4.358, -8.203, 9.818], [-4.396, -3.535, 9.818], [-4.32, -12.871, 9.818], [-1.9, -8.204, 11.2], [-1.94, -3.536, 11.195], [-1.87, -12.864, 11.192], [-0.432, -5.811, 11.19], [-0.477, -1.133, 11.195], [-0.402, -10.47, 11.201], [-3.606, -9.338, 11.476], [-3.643, -4.67, 11.476], [-3.683, -0.001, 11.478], [-1.16, -7.007, 12.303], [-1.207, -2.336, 12.3], [-1.141, -11.669, 12.304], [-4.528, -8.02, 12.742], [-4.574, -3.347, 12.736], [-4.511, -12.686, 12.739], [-2.7, -5.988, 12.738], [-2.749, -1.321, 12.741], [-2.683, -10.655, 12.746], [-0.236, -5.963, 13.932], [-0.288, -1.309, 13.947], [-0.216, -10.632, 13.958], [-2.084, -8.044, 13.956], [-2.124, -3.361, 13.947], [-2.064, -12.711, 13.935], [-3.613, -6.999, 14.384], [-3.661, -2.335, 14.397], [-3.598, -11.676, 14.387], [-1.151, -9.338, 15.162], [-1.182, -4.665, 15.093], [-1.234, -0.008, 15.089], [-2.771, -5.857, 15.488], [-2.851, -1.178, 15.498], [-2.751, -10.57, 15.515], [-4.463, -8.107, 15.504], [-4.474, -3.5, 15.484], [-4.439, -12.824, 15.484], [-4.941, -1.657, 17.768], [-2.471, -0.3, 17.673], [-4.846, -4.451, 17.689], [-2.402, -3.095, 17.76], [-4.86, -7.315, 17.676], [-2.392, -5.88, 17.659], [-4.854, -10.081, 17.77], [-2.378, -8.668, 17.764], [-4.796, -12.875, 17.66], [-2.346, -11.451, 17.664], [-1.623, -1.644, 19.941], [-4.077, -0.24, 19.924], [-1.567, -4.476, 19.908], [-4.054, -3.058, 19.942], [-1.549, -7.235, 19.904], [-4.021, -5.864, 19.888], [-1.549, -10.067, 19.939], [-4.014, -8.654, 19.945], [-1.515, -12.859, 19.851], [-3.972, -11.479, 19.922], [-3.219, -1.642, 22.086], [-0.775, -0.242, 22.086], [-3.196, -4.443, 22.086], [-0.752, -3.043, 22.086], [-3.173, -7.244, 22.086], [-0.729, -5.844, 22.086], [-3.15, -10.045, 22.086], [-0.706, -8.645, 22.086], [-3.127, -12.846, 22.086], [-0.683, -11.446, 22.086], [-4.855, -1.642, 24.333], [-2.412, -0.242, 24.333], [-4.832, -4.443, 24.333], [-2.389, -3.043, 24.333], [-4.81, -7.244, 24.333], [-2.366, -5.844, 24.333], [-4.787, -10.045, 24.333], [-2.343, -8.645, 24.333], [-4.764, -12.846, 24.333], [-2.32, -11.446, 24.333]]}, "run_times": ["search of a film's placings with PET-MAD (112 atoms): 60 s on 16 vCPUs (Intel Xeon).", "r²SCAN+rVV10 relaxation of a slab, 5 runs (40 to 112 atoms): 49 to 242 s each on 16 vCPUs (AMD EPYC).", "r²SCAN+rVV10 levels of a slab (112 atoms): 96 s on 16 vCPUs (AMD EPYC)."]}